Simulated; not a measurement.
{"formula": "Ca(N3)2", "space_group": "Fddd", "property": "pair of antisites", "of": {"defect": "Ca and N on each other's sites", "charge": 0}, "method": {"name": "r²SCAN supercell, relaxed in a fixed cell", "program": "dft", "known_error": "It wasn't checked against measurement; in our tests larger cells changed it by up to 0.52 eV, and may change it by more where the two atoms aren't neighbours or leave their sites."}, "notes": ["Only the neutral defect was calculated, though in a crystal with a gap a charged one may cost less.", "An element's sites are numbered in the order in which the structure lists them.", "The remaining notes are on the crystal's structure and ground state.", "r²SCAN makes azides too stable beside N₂. So an azide can seem stable though the real one would release energy by giving off N₂.", "The gap in r²SCAN is typically 20 to 30% too narrow, by our tests."], "caution": "The crystal's structure or ground state is in some doubt; see the notes after the results.", "structure": {"origin_choice": 2, "cell": {"a": 5.909, "b": 11.049, "c": 11.28}, "sites": [["Ca", "8a", 0.125, 0.125, 0.125], ["N", "16g", 0.125, 0.125, 0.4994], ["N", "32h", 0.0261, 0.3065, 0.9986]], "relaxed_in": "r²SCAN", "starting_structure": "a calculated one from the Materials Project"}, "values": {"energy_to_exchange_two_nearby_atoms_eV": null}, "ground_state": {"method": "r²SCAN", "program": "dft", "energy_above_hull_meV_per_atom": 86, "magnetic_order": "none"}, "notes_on_the_results": {"notes": ["Its energy isn't settled. A pair that lies 0.58 eV above the cheapest fails a check. Of the 31 atoms over 5.0 Å away, it moves 1 by more than the 0.5 Å that is allowed. The largest such move is N's 0.98 Å, so the supercell may be too small for it, or the crystal unstable. With both atoms back on their own sites, the supercell doesn't return to the crystal's state, but stays 1.92 eV above it. In a supercell of 84 atoms that repeats every 10.5 Å, the calculation gave 2.96 eV for the exchange of Ca–N2 (4.48 Å). A lone swap's energy in this crystal may be very different, so nothing here counts as a value. A learned potential (PET-OMat) finds the crystal itself ready to distort, which may be its own error, so DFT started from the undistorted crystal. Other minima weren't looked for, and one may be lower. Ca–N2 (2.60 Å), Ca–N2 (2.53 Å) and Ca–N2 (4.40 Å) don't count, since on relaxing one of the two atoms goes back to its own site. But the exchange of Ca–N2 (2.60 Å) then leaves another defect, with an atom of N 0.8 Å from the nearest N site. That takes only about 2.1 eV, on the relaxation's k-points and with no further check, so the crystal may disorder more easily than its swap suggests.", "The remaining notes are on the crystal's structure and ground state.", "Learned potentials relaxed some other structures of this formula and put them higher, and DFT didn't calculate them, so one may still be lower."]}, "run_times": {"this_property": ["The learned potential PET-OMat, relaxations of a supercell with an antisite pair, 2 runs (84 atoms): 3.3 min (3 defect positions) and 3.5 min (4 defect positions) on 16 vCPUs (AMD EPYC).", "r²SCAN relaxation in a fixed cell, 13 runs (84 atoms, 8 k-points): from 44 s (10 steps) to 4.2 min (spin-polarised, 18 steps) on 16 vCPUs, summing to 30 min.", "r²SCAN single point, 19 runs (84 atoms): from 19 s (8 k-points, spin-polarised) to 96 s (16 k-points, spin-polarised) on 16 vCPUs (AMD EPYC), summing to 14 min.", "r²SCAN single point, 2 runs (14 atoms): 6 s (48 k-points) and 7 s (96 k-points) on 4 vCPUs (AMD EPYC).", "Together these used 14 vCPU-hours.", "Its runs, timed or not, include those on the perfect crystal."]}}